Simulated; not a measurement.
{"formula": "Ca4GeP4", "space_group": "P4_2/nmc", "property": "point defect", "of": {"defect": "P vacancy"}, "method": {"name": "DD-RSH-CAM supercell at one k-point, with the atoms held where r²SCAN left them after a search in PBEsol, and corrected for its size", "program": "VASP 6.6.1, with our DFT code for the band gap and the permittivities, and pydefect 0.10.1 for the correction", "known_error": "Seven anion vacancies' levels were 0.2 eV from measured ones on average."}, "notes": ["Charges from +3 to +1 were calculated, in a supercell of 54 atoms whose images lie 10.4 Å apart. There, at one mean-value k-point, away from Γ, VASP relaxed five defect structures with PBEsol, and then, with r²SCAN, the best at each charge that the defect held. A relaxation stops, often at its first step in the second functional, once it is predicted to gain under 4 meV more in the first or 8 meV in the second, and that gain is counted. One that runs out of steps may have up to 50 meV left. The size correction (after Kumagai and Oba) uses a static permittivity of 15.6 to 17.4 by axis, from our DFT code's perturbation theory with r²SCAN. That functional gives this crystal a direct gap of only 0.42 eV, so the permittivity is a rough one, from a coarse k-mesh that avoids the points of high symmetry."], "caution": "Some of these results are doubtful; see the notes after them.", "values": {"host_band_gap_eV": 0.96, "stable_charges": [2, 1, 0], "further_charges_may_be_stable": true, "transition_levels": [{"charges": "+2/+1", "above_valence_band_eV": 0.12, "below_conduction_band_eV": 0.85}, {"charges": "+1/0", "above_valence_band_eV": null, "below_conduction_band_eV": null}]}, "structure": {"origin_choice": 2, "cell": {"a": 8.295, "c": 6.191}, "sites": [["Ca", "8g", 0.25, 0.0184, 0.5696], ["Ge", "2a", 0.75, 0.25, 0.75], ["P", "8g", 0.25, 0.517, 0.0369]], "relaxed_in": "r²SCAN", "starting_structure": "a calculated one from the Alexandria database"}, "ground_state": {"method": "r²SCAN", "program": "our DFT code", "energy_above_hull_meV_per_atom": 26, "magnetic_order": "none"}, "notes_on_the_results": {"notes": ["Those differ slightly, which adds to the error of any difference between the runs, and can by itself fail a check.", "VASP then ran DD-RSH-CAM on three of the defect's structures and on the perfect cell, with the atoms held. Those are the states that were stable in r²SCAN or might become so, and the hybrid hasn't tested any other charge. The valence-band top is the perfect cell's highest level, moved by r²SCAN's step from its k-point to the true top, and the gap of 1.0 eV is DD-RSH-CAM's by our DFT code. DD-RSH-CAM's share of exact exchange falls from 100% at short range to 12% at long range, which is the inverse of the crystal's electronic permittivity, and is half way between at 0.4 Å.", "As the Fermi level rises through the gap, the defect's charge goes from +2 to +1, then 0. (+2/+1) lies 0.12 eV above the valence-band top and 0.85 eV below the conduction-band bottom. (+1/0) isn't settled: at a charge of 0, its electron might trap itself in so polar a crystal, and no distortion that would trap it was calculated. It isn't known whether the defect can turn negative.", "Counting from the valence-band top, the study from r²SCAN's energies, in HSE06's gap of 0.8 eV, has (+2/+1) at 0.05 eV; (+1/0) not settled. That puts (+2/+1) 0.75 eV below HSE06's conduction-band bottom.", "At a charge of +2, with one unpaired electron and 67% of the atoms' spin on three P and one Ge, its nearest Ge (at first 2.34 Å away) moves about 0.1 Å inwards. At a charge of +1, its nearest Ge (at first 2.34 Å away) moves about 0.25 Å inwards.", "That near the valence-band top, and at so high a charge, (+2/+1) may not lie in the gap at all, given the error of the correction for the cell's size.", "The remaining notes are on the crystal's structure and ground state.", "The crystal lies 26 meV per atom above another structure of this formula, one built by analogy with a form of Ca₄SiP₄, in space group P-43n.", "In r²SCAN, a gap as narrow as this crystal's is often half the real one, or less."]}, "run_times": {"this_property": ["Our DFT code, r²SCAN DFPT permittivity and Born charges with their ground state (18 atoms, 96 k-points, further k-points of its own for the field's response): 68 s on 16 vCPUs (AMD EPYC).", "Our DFT code, RPA@r²SCAN dielectric matrix at one q-point with its ground state (18 atoms, 2 k-points, 1,777 empty bands, 150 eV screening cutoff): 45 s on 16 vCPUs (AMD EPYC).", "Our DFT code, DD-RSH-CAM single point (18 atoms, 54 k-points): 2.4 min on 16 vCPUs (AMD EPYC).", "Our DFT code, DD-RSH-CAM's screened stand-in single point with band energies (18 atoms, 54 k-points, bands at 2 k-points): 4.1 min on 16 vCPUs (Intel Xeon).", "Our DFT code, r²SCAN single point (18 atoms, 24 k-points): 12 s on 4 vCPUs (AMD EPYC).", "Our DFT code, HSE06 single point with band energies (18 atoms, 54 k-points, bands at 2 k-points): 2.9 min on 16 vCPUs (AMD EPYC).", "Our DFT code, r²SCAN single point with band energies (18 atoms, 54 k-points, bands at 4 k-points): 13 s on 4 vCPUs (AMD EPYC).", "Our DFT code, r²SCAN DFPT permittivity and Born charges with their ground state (18 atoms, 36 k-points): 2.4 min on 16 vCPUs (AMD EPYC).", "Our DFT code, r²SCAN DFPT Γ-point phonons with their ground state (18 atoms, 36 k-points): 11 min on 16 vCPUs (AMD EPYC).", "pydefect, finite-size charge corrections, 11 runs: 2 to 3 s each on 4 vCPUs, summing to 25 s.", "Its runs, timed or not, include those on the perfect crystal, and the semilocal search for the defect's structures."]}}